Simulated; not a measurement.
{"material": "amorphous Sc₀.₈Hf₀.₂O₁.₆ on GaN", "family": "amorphous insulators on GaN and silicon carbide", "design": {"channel": "GaN", "host": "Sc", "guest": "Hf", "share": 0.2, "nitrogen": 0}, "what": "one cell of amorphous Sc₀.₈Hf₀.₂O₁.₆", "formula": "Hf8Sc32O64", "method": "Quenched from the melt with the learned potential PET-MAD, which also gave the vibrations, and relaxed with its cell in r²SCAN (our DFT code). The gap with vibrations is from one snapshot, so its difference from the gap at rest is noisy. A gap is at Γ. It passes over one filled level for every 20 anions, and up to as many empty ones that are spread over fewer than ten atoms. Our DFT code is version 0.2.0, and VASP is version 6.6.1, in our patched build r10. PET-MAD gives forces in two ways, as the gradient of its energy and by a quicker direct prediction, which needn't agree with it. This cell was quenched with the gradient, and the glasses in the method's own check against measurements with the direct forces. The optical permittivity is from r²SCAN in VASP.", "check_against_measurements": {"summary": "Barriers for holes were compared with 18 photoemission values from three groups, mostly of simple oxides on GaN. A change of insulator within one group's values was 0.63 eV off, against 1.03 eV for predicting no change, but among the metal oxides alone it was hardly better than predicting no change. Barriers for electrons failed the same check (1.6 eV off, no better than no change), and oxynitrides, the interface's own dipole and the other properties are unchecked.", "properties": {"barrier for holes": {"bar": "missed, with an error in a change of 0.63 eV, where 0.5 was allowed and predicting no change gives 1.03", "least_change_taken_as_resolved": "0.65 eV"}}, "failed": {"barrier for electrons": "an error in a change of 1.63 eV, against a bar of 0.50 and 1.60 for predicting no change"}}, "known_limit": "Against 12 measured cases on GaN and SiC, ten of this method's conduction edges were within about 0.8 eV, as often high as low. MgO's was about 3 eV too low, and that of an oxide of Al and Ti 1.5 eV too high. So a change in the barrier for electrons between insulators was no better than predicting none.", "caveats": ["By our own rule, a cell is partly crystallised if its cations' strongest Bragg peak is over half a perfect crystal's. Glassy ones have 0.15 to 0.4 of it, and some lie between.", "The hybrid's gaps of these glasses can miss those of real films by about 2 eV either way. Silica's is 9.9 eV against a measured 8.9 (Afanas'ev and Stesmans, 2000), and MgO's barriers on GaN are 2.3 eV for holes and 0.1 for electrons, against a measured 1.2 and 2.8 (Supardan and colleagues, 2019)."], "quench_ps": 14.7, "partly_crystallised": false, "density_g_cm3": 5.039, "optical_permittivity_zz": 4.168, "gap_ev": {"r2scan": 4.274, "hse06": 5.503, "dielectric_dependent_pbe0": 6.163, "dielectric_dependent_pbe0_with_vibrations": 5.831}, "cations": {"Hf": {"anions_around": 6.125, "median_bond_angstrom": 2.094}, "Sc": {"anions_around": 6.062, "median_bond_angstrom": 2.131}}, "largest_force_left_ev_angstrom": 0.038, "structure_from_learned_potential": {"lattice_angstrom": [[10.852, 0.0, 0.0], [0.0, 10.852, 0.0], [0.0, 0.0, 10.852]], "sites_fractional": [["Hf", 0.9995, 0.9259, 0.1694], ["Sc", 0.2141, 0.6703, 0.0374], ["O", 0.227, 0.9975, 0.7073], ["Sc", 0.8851, 0.1295, 0.9093], ["O", 0.3709, 0.5817, 0.0442], ["O", 0.476, 0.4688, 0.8132], ["O", 0.2541, 0.3553, 0.9395], ["Sc", 0.7933, 0.3954, 0.9659], ["O", 0.6532, 0.5961, 0.4774], ["Sc", 0.4903, 0.9242, 0.309], ["Hf", 0.4576, 0.856, 0.8302], ["O", 0.3659, 0.9951, 0.4504], ["Sc", 0.8147, 0.1572, 0.2152], ["Sc", 0.711, 0.8524, 0.0206], ["Hf", 0.0746, 0.0939, 0.6316], ["Sc", 0.3871, 0.5757, 0.6963], ["O", 0.5393, 0.5966, 0.2436], ["O", 0.5845, 0.0856, 0.4011], ["O", 0.36, 0.8139, 0.1957], ["O", 0.8683, 0.8057, 0.1056], ["O", 0.0696, 0.328, 0.2606], ["Sc", 0.8579, 0.3613, 0.6975], ["Sc", 0.1047, 0.6494, 0.7062], ["O", 0.8406, 0.2207, 0.3832], ["Sc", 0.9808, 0.324, 0.4357], ["O", 0.92, 0.0791, 0.08], ["O", 0.6202, 0.4558, 0.021], ["Sc", 0.8511, 0.8823, 0.749], ["Sc", 0.3113, 0.9631, 0.0873], ["O", 0.8267, 0.4289, 0.5278], ["O", 0.8199, 0.3385, 0.1444], ["O", 0.4732, 0.2428, 0.913], ["O", 0.9164, 0.9805, 0.5903], ["O", 0.4531, 0.4743, 0.5496], ["Sc", 0.9542, 0.4772, 0.1959], ["O", 0.1253, 0.5881, 0.8983], ["Sc", 0.5767, 0.3119, 0.7679], ["Sc", 0.444, 0.6081, 0.4074], ["O", 0.6797, 0.9713, 0.6136], ["O", 0.1317, 0.9772, 0.4843], ["O", 0.7216, 0.4535, 0.7835], ["O", 0.2732, 0.7319, 0.7095], ["Sc", 0.1491, 0.9158, 0.8594], ["Sc", 0.485, 0.7173, 0.1082], ["O", 0.7966, 0.7469, 0.8901], ["O", 0.622, 0.8313, 0.1901], ["O", 0.9515, 0.3128, 0.8715], ["Sc", 0.2413, 0.3916, 0.2398], ["O", 0.0437, 0.7095, 0.5342], ["O", 0.7944, 0.5632, 0.2524], ["O", 0.415, 0.3406, 0.1613], ["O", 0.3388, 0.2525, 0.3719], ["O", 0.2943, 0.7154, 0.4521], ["Sc", 0.8659, 0.6119, 0.5248], ["O", 0.7213, 0.2306, 0.8816], ["Sc", 0.9655, 0.8753, 0.4423], ["Sc", 0.3184, 0.1617, 0.8181], ["O", 0.3111, 0.8186, 0.9355], ["O", 0.9965, 0.0301, 0.8063], ["O", 0.7785, 0.7163, 0.668], ["Sc", 0.6961, 0.7081, 0.3115], ["O", 0.603, 0.351, 0.3425], ["O", 0.9985, 0.5181, 0.3927], ["Sc", 0.3008, 0.3406, 0.5477], ["O", 0.2278, 0.4756, 0.6771], ["O", 0.8102, 0.7738, 0.4374], ["O", 0.5718, 0.7386, 0.9407], ["O", 0.8958, 0.9926, 0.3099], ["O", 0.5363, 0.7829, 0.4134], ["Hf", 0.2335, 0.0909, 0.3642], ["Sc", 0.7805, 0.1125, 0.5271], ["Sc", 0.9537, 0.7015, 0.9658], ["Sc", 0.6423, 0.4143, 0.5056], ["O", 0.0139, 0.7886, 0.7929], ["O", 0.9073, 0.5324, 0.0203], ["O", 0.6708, 0.2513, 0.6162], ["O", 0.3918, 0.0667, 0.2222], ["O", 0.4139, 0.2314, 0.6504], ["O", 0.9873, 0.4966, 0.7031], ["O", 0.7505, 0.9878, 0.895], ["O", 0.0592, 0.7925, 0.2972], ["O", 0.5028, 0.9484, 0.0056], ["Sc", 0.5913, 0.1021, 0.954], ["Hf", 0.1391, 0.6415, 0.3713], ["Hf", 0.1182, 0.3982, 0.8239], ["Sc", 0.6299, 0.7907, 0.5731], ["O", 0.636, 0.1493, 0.145], ["O", 0.1641, 0.239, 0.7322], ["O", 0.2734, 0.494, 0.3826], ["O", 0.2382, 0.0577, 0.9476], ["O", 0.139, 0.5665, 0.1847], ["O", 0.1405, 0.2172, 0.4877], ["Sc", 0.6609, 0.4535, 0.2004], ["Hf", 0.5059, 0.2069, 0.2729], ["O", 0.4539, 0.8865, 0.6345], ["O", 0.0975, 0.8259, 0.0312], ["Hf", 0.4274, 0.4136, 0.9898], ["Sc", 0.5069, 0.0595, 0.5943], ["Sc", 0.2821, 0.8651, 0.567], ["Sc", 0.6721, 0.6307, 0.8139], ["O", 0.1608, 0.0201, 0.2101], ["O", 0.5337, 0.6993, 0.7156], ["O", 0.4869, 0.044, 0.7934], ["O", 0.9288, 0.2159, 0.609]]}, "structure_after_r2scan": {"lattice_angstrom": [[10.717, 0.033, 0.138], [0.033, 10.77, -0.154], [0.138, -0.154, 11.112]], "sites_fractional": [["Hf", 0.9942, 0.9282, 0.1809], ["Sc", 0.2183, 0.6787, 0.0483], ["O", 0.2261, 0.9964, 0.7092], ["Sc", 0.8833, 0.1292, 0.9219], ["O", 0.3731, 0.5839, 0.0307], ["O", 0.4818, 0.4681, 0.8142], ["O", 0.2569, 0.3479, 0.9309], ["Sc", 0.7946, 0.3974, 0.9669], ["O", 0.6534, 0.594, 0.4761], ["Sc", 0.5217, 0.9414, 0.3273], ["Hf", 0.4655, 0.8565, 0.8353], ["O", 0.3838, 0.01, 0.463], ["Sc", 0.79, 0.1584, 0.2249], ["Sc", 0.7148, 0.8538, 0.025], ["Hf", 0.0738, 0.0936, 0.6359], ["Sc", 0.3924, 0.5702, 0.6989], ["O", 0.5338, 0.5952, 0.2465], ["O", 0.6265, 0.0948, 0.3442], ["O", 0.3291, 0.7916, 0.1585], ["O", 0.8667, 0.802, 0.1141], ["O", 0.0689, 0.3247, 0.2656], ["Sc", 0.863, 0.3564, 0.7007], ["Sc", 0.1059, 0.645, 0.7033], ["O", 0.8328, 0.2422, 0.38], ["Sc", 0.9815, 0.3274, 0.4378], ["O", 0.898, 0.0681, 0.0918], ["O", 0.6183, 0.4598, 0.0234], ["Sc", 0.8648, 0.8778, 0.7593], ["Sc", 0.3105, 0.963, 0.0889], ["O", 0.8264, 0.4313, 0.5406], ["O", 0.8186, 0.334, 0.1394], ["O", 0.4761, 0.2449, 0.9062], ["O", 0.9128, 0.9755, 0.6009], ["O", 0.4546, 0.471, 0.5494], ["Sc", 0.9537, 0.4701, 0.1978], ["O", 0.1283, 0.5911, 0.8993], ["Sc", 0.5809, 0.3115, 0.7652], ["Sc", 0.4419, 0.6067, 0.4095], ["O", 0.6628, 0.9781, 0.5646], ["O", 0.1373, 0.9743, 0.4883], ["O", 0.7267, 0.4523, 0.7903], ["O", 0.2734, 0.7177, 0.6811], ["Sc", 0.1502, 0.9217, 0.8634], ["Sc", 0.4863, 0.7103, 0.1103], ["O", 0.8045, 0.7425, 0.8955], ["O", 0.6182, 0.8319, 0.1924], ["O", 0.9515, 0.3104, 0.8748], ["Sc", 0.2396, 0.3907, 0.2484], ["O", 0.0419, 0.7079, 0.535], ["O", 0.7911, 0.5574, 0.2517], ["O", 0.4049, 0.3404, 0.153], ["O", 0.336, 0.2536, 0.3649], ["O", 0.2947, 0.731, 0.4297], ["Sc", 0.8624, 0.6124, 0.522], ["O", 0.725, 0.2281, 0.872], ["Sc", 0.9646, 0.8751, 0.4501], ["Sc", 0.3102, 0.1717, 0.8258], ["O", 0.3072, 0.8179, 0.9122], ["O", 0.9945, 0.0333, 0.8113], ["O", 0.7793, 0.7238, 0.67], ["Sc", 0.6965, 0.7064, 0.3113], ["O", 0.5916, 0.3515, 0.3359], ["O", 0.9917, 0.5197, 0.3918], ["Sc", 0.3003, 0.338, 0.5541], ["O", 0.2317, 0.4683, 0.6839], ["O", 0.8082, 0.772, 0.4368], ["O", 0.5762, 0.7391, 0.9458], ["O", 0.8946, 0.0015, 0.3305], ["O", 0.538, 0.7829, 0.4144], ["Hf", 0.2391, 0.0863, 0.3708], ["Sc", 0.7837, 0.1106, 0.5072], ["Sc", 0.9603, 0.6986, 0.9717], ["Sc", 0.6459, 0.4064, 0.4967], ["O", 0.0224, 0.7881, 0.7984], ["O", 0.915, 0.5282, 0.0256], ["O", 0.6615, 0.2462, 0.6055], ["O", 0.398, 0.0492, 0.2342], ["O", 0.408, 0.2332, 0.659], ["O", 0.991, 0.4908, 0.7082], ["O", 0.7504, 0.9829, 0.8949], ["O", 0.0527, 0.7935, 0.2993], ["O", 0.4984, 0.9526, 0.0069], ["Sc", 0.5914, 0.1047, 0.9483], ["Hf", 0.1375, 0.6452, 0.3698], ["Hf", 0.1158, 0.403, 0.8308], ["Sc", 0.6282, 0.7902, 0.5721], ["O", 0.6242, 0.1747, 0.1205], ["O", 0.1557, 0.2373, 0.7364], ["O", 0.27, 0.497, 0.3909], ["O", 0.2397, 0.0615, 0.9537], ["O", 0.1426, 0.5624, 0.1889], ["O", 0.1465, 0.2163, 0.494], ["Sc", 0.6573, 0.4485, 0.1973], ["Hf", 0.4965, 0.2119, 0.2554], ["O", 0.4562, 0.8821, 0.6424], ["O", 0.0962, 0.8362, 0.0348], ["Hf", 0.4284, 0.4136, 0.9857], ["Sc", 0.5002, 0.062, 0.6123], ["Sc", 0.2884, 0.8639, 0.5672], ["Sc", 0.6771, 0.6324, 0.8141], ["O", 0.1601, 0.022, 0.2186], ["O", 0.5367, 0.6982, 0.7219], ["O", 0.4918, 0.0436, 0.7958], ["O", 0.9267, 0.2126, 0.5964]]}, "run_times": ["r²SCAN and HSE06 on the channel's crystal in our DFT code (4 atoms): 11 s on 16 vCPUs (Intel Xeon).", "melt and quench of the insulator on the channel with PET-MAD, 10 runs (281 atoms): 545 to 2,305 s each on 16 vCPUs (AMD EPYC, Intel Xeon).", "r²SCAN relaxation of the stack in our DFT code, 10 runs (371 atoms): 350 to 603 s each on 16 vCPUs (AMD EPYC, Intel Xeon).", "melt, quench and vibrations of the glass with PET-MAD, on its energy's gradient, 6 runs (104 atoms): 3,239 to 3,490 s each on 4 vCPUs (AMD EPYC).", "r²SCAN relaxation of the glass in our DFT code, 6 runs (104 atoms): 71 to 275 s each on 16 vCPUs (AMD EPYC, Intel Xeon).", "levels of the glass in our DFT code, once with HSE06 and twice with dielectric-dependent PBE0, 6 runs (104 atoms): 280 to 722 s each on 16 vCPUs (AMD EPYC, Intel Xeon)."]}